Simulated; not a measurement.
{"formula": "NaGd2WO6", "space_group": "C2/m", "property": "effective masses", "method": {"name": "r²SCAN+U without spin–orbit coupling or phonons, as the bare bands' conductivity masses, averaged over each edge's carriers at 300 K", "program": "The DFT code and BoltzTraP2 26.3.1"}, "notes": ["A carrier's mass is the harmonic mean over directions.", "The distance to the next band is the least at one k-point, among the states within 0.1 eV of the edge.", "The masses are averaged over magnetic domains.", "Spin–orbit coupling on its heavy atoms can change the masses markedly.", "The moments are held in their order, which a real crystal may have lost at 300 K. Another order, even of nearly the same energy, can halve or double a heavy mass.", "Values are capped at 50 mₑ. A heavier mass is only rough, and the interpolation's noise can make it far too light.", "These masses can depend strongly on the U, and with the same U two codes differed by a quarter in one of our tests. Real carriers in such a crystal may hop as small polarons, which are left out.", "The remaining notes are on the crystal's structure and ground state.", "The gap in r²SCAN+U may be too narrow, but a U on Mo or W can also open a gap in a crystal that is really a metal.", "The magnetic orders were compared without spin–orbit coupling, which is strong on W, and can change which is lowest.", "r²SCAN+U can choose the wrong magnetic order, or give one to a crystal that really has none."], "caution": "Some of these results are doubtful; see the notes after them.", "structure": {"cell": {"a": 9.978, "b": 5.676, "c": 5.605, "beta": 123.13}, "sites": [["Na", "2a", 0, 0, 0], ["Gd", "4i", 0.2484, 0, 0.7039], ["W", "2d", 0, 0.5, 0.5], ["O", "4i", 0.2936, 0, 0.1496], ["O", "8j", 0.084, 0.2595, 0.3501]], "relaxed_in": "r²SCAN+U (U = 3 eV on W)", "starting_structure": "a calculated one from the Alexandria database"}, "values": {"electron_mass_mₑ": 5.7, "electron_masses_by_direction_mₑ": {"at 19° from the normal to the ab plane": 4.4, "along b": 5.4, "at 19° from a": 8.6}, "electron_density_of_states_mass_mₑ": 7.2, "effective_density_of_conduction_states_at_300_K_per_cm3": 4.9e+20, "distance_to_the_next_conduction_band_of_its_spin_eV": 0.03, "hole_mass_mₑ": 19, "hole_masses_by_direction_mₑ": {"at 4° from a": 13, "along b": 14, "at 4° from the normal to the ab plane": "over 50"}, "hole_density_of_states_mass_mₑ": 16, "effective_density_of_valence_states_at_300_K_per_cm3": 1.6e+21, "distance_to_the_next_valence_band_of_its_spin_eV": 2.05}, "ground_state": {"method": "r²SCAN+U", "program": "dft", "energy_above_hull_meV_per_atom": 113, "magnetic_order": "antiferromagnetic", "kind_of_order_is_decided_in_this_method": false}, "notes_on_the_results": {"notes": ["Holes: 13.0 mₑ at 4° from a, 14.2 along b and 96 at 4° from the normal to the ab plane, with a harmonic mean of 19.0. Their density-of-states mass, with all bands and valleys, is 16.0 mₑ. At the edge's own wavevector, the next band of its spin lies 2.33 eV lower. Among the states within 0.1 eV of the edge, that vertical distance falls to about 2.05 eV.", "The magnetic cell is twice as large as the crystal's primitive cell. That folds the bands, so the next band can be the same one, brought from another wavevector.", "The remaining notes are on the crystal's structure and ground state.", "The lowest calculated mixture of competing phases rests on the fitted energy of W, with which that metal's compounds are usually off by 0.1 eV for each of its atoms, and seldom by over 0.3. Alloys and other metal-rich compounds of W are left out in r²SCAN+U, and one of them might lower the mixture.", "The magnetic order is undecided, since the lowest states are too close to rank with confidence."], "on_the_method": {"known_error": "We have no test on magnets or on bands as narrow as its electrons' and holes', whose masses depend strongly on the functional and the U, and whose real carriers often hop as small polarons."}}, "run_times": {"this_property": ["r²SCAN+U single point with band energies, 6 runs (20 atoms, 192 k-points, spin-polarised): from 36 s (bands at 1 k-point) to 2.0 min (bands at 320 k-points) on 16 vCPUs (Intel Xeon), summing to 8.0 min.", "BoltzTraP2, band interpolation and Boltzmann transport (20 atoms, 10 bands, 544 irreducible k-points): 10 s on 4 vCPUs (Intel Xeon).", "Together these used 2.1 vCPU-hours."]}}